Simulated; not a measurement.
{"formula": "Y3Ga5O12", "space_group": "Ia-3d", "property": "the thermal expansion, the Grüneisen parameter, and the volume and bulk modulus when warm", "method": {"name": "quasi-harmonic phonons, starting from the crystal as relaxed in r²SCAN", "program": "The DFT code; the learned potential PET-OMAD; the learned potential PET-MAD; the learned potential PET-OMat", "settings": {"functional": "PBEsol", "axes": false}, "run_in": "PBEsol", "by_quantity": ["bulk modulus: PBEsol, Reuss's bound at 300 K, on the crystal relaxed again in that", "Grüneisen parameter, linear thermal expansion: PBEsol, quasi-harmonic to first order, at 300 K, on the crystal relaxed again in that", "heat capacity: PBEsol, quasi-harmonic to first order, at constant pressure, with the electrons' part, if any, at 300 K, on the crystal relaxed again in that", "mean linear thermal expansion: PBEsol, quasi-harmonic to first order, on the crystal relaxed again in that"], "in_general": "Phonons at a few wavevectors are calculated with the crystal pulled and pushed, after relaxing it in the chosen functional. Grüneisen's relation gives the expansion, at the volume of 0 K. Further anharmonicity and magnetic disorder are left out. For 50 simple crystals at 300 K, PBEsol and r²SCAN were typically 5–10% off measurement, and one time in ten a quarter off (Adachi, 2009; Corruccini and Gniewek, 1961; others). The DFT code gives the forces and stresses. Our own scripts take the compliance and the phonons by finite differences, and sum over the modes. Learned potentials, on structures that they relaxed, usually guide the choice of wavevectors and swelling.", "caveats": ["Learned potentials only chose its wavevectors and screened its stability.", "This first-order formula was chosen here over the full quasi-harmonic one because it matched measured expansions better, and this crystal may have been among those compared."]}, "caution": "Some of these results are doubtful; see the notes after them.", "values": {"mean_linear_thermal_expansion_at_300_K_by_PBEsol_in_10⁻⁶/K": 7.6, "mean_linear_thermal_expansion_from_300_to_1000_K_by_PBEsol_in_10⁻⁶/K": 9.0, "mean_Grüneisen_parameter_at_300_K_by_PBEsol": 1.36, "thermal_pressure_coefficient_at_300_K_by_PBEsol_in_MPa/K": 3.76, "Reuss_bulk_modulus_at_300_K_by_PBEsol_in_GPa": "161.9 (and 169.4 at 0 K without vibrations)", "heat_capacity_at_constant_pressure_at_300_K_by_PBEsol_in_J/(K·mol_of_atoms)": 19.5, "volume_at_300_K_with_vibrations_by_PBEsol_in_Å³_per_atom": "11.65 (and 11.52 without them)", "mean_linear_thermal_expansion_at_300_K_in_the_full_quasi-harmonic_approximation_by_PBEsol_in_10⁻⁶/K": 7.9, "share_of_the_positive_part_of_the_expansion_at_300_K_that_modes_with_a_negative_Grüneisen_parameter_cancel_by_PBEsol_in_%": 0}, "structure": {"cell": {"a": 12.282}, "sites": [["Y", "24c", 0.125, 0, 0.25], ["Ga", "16a", 0, 0, 0], ["Ga", "24d", 0.375, 0, 0.25], ["O", "96h", 0.0276, 0.0552, 0.6499]], "relaxed_in": "r²SCAN", "starting_structure": "a measured one from the Crystallography Open Database"}, "notes_on_the_results": {"notes": ["Thermal expansion, quasi-harmonic to first order, in the DFT code with PBEsol, after relaxing the crystal again in that method, to 11.52 Å³ per atom. The phonons are frozen waves at one special wavevector, in a supercell of 160 atoms, with the crystal pulled and pushed by up to 0.8%. The wavevectors were chosen by the learned potentials PET-OMAD and PET-MAD, which give 7.8 and 7.1 × 10⁻⁶/K for the mean coefficient, on structures that the potentials relaxed and DFT didn't. In our tests on smaller cells such a set typically missed a denser one's mean coefficient by 1%, and one time in ten by 4%.", "At 300 K the mean linear coefficient is 7.6 × 10⁻⁶/K. The mean coefficient is 2.9 at 100 K, 6.0 at 200 K, 8.4 at 400 K, 8.9 at 500 K, 9.3 at 700 K, 9.5 at 1000 K and 9.6 at 1300 K, and averages 9.0 from 300 to 1000 K. The modes and the stiffness are kept as at 0 K, so a real crystal's coefficient usually rises further when hot.", "At 300 K the coefficient is the mean Grüneisen parameter, 1.36, times the heat capacity, 2.77 J/(K cm³), over three times the bulk modulus, 164.5 GPa by Reuss's bound, all at the volume that zero-point motion gives at 0 K. The first two multiply to the thermal pressure coefficient, by which the pressure rises at fixed volume: 3.76 MPa/K. The full quasi-harmonic approximation, which lets the crystal soften as it swells and here, as a simplification, takes each frequency as a straight line in the strain, gives 7.9 × 10⁻⁶/K, and in insulators tends to overshoot.", "The lowest third of the modes, at 160 cm⁻¹ on average and with 49% of their kinetic energy on Ga, have a Grüneisen parameter of 1.36, and add 3.1 × 10⁻⁶/K to the mean coefficient. For the middle third (325 cm⁻¹, 74% on O) those are 1.44 and 2.8, and for the highest (571 cm⁻¹, 91% on O) 1.25 and 1.7. In our test, a finer set of wavevectors typically moved such a parameter by under 0.1, but by up to 0.4, and a frequency by up to 6%. No mode at these wavevectors has a negative Grüneisen parameter.", "Zero-point motion changes the static crystal's volume by +0.73%, and warming to 300 K by a further +0.38%, which makes 11.65 Å³ per atom. That takes the bulk modulus from the static crystal's 169.4 GPa to 161.9. The heat capacity at 300 K is 19.3 J/(K·mol of atoms) at constant volume, and 19.5 at constant pressure.", "The calculated modes' frequencies follow, in cm⁻¹ at the volume of 0 K, with each one's Grüneisen parameter under an even pressure in brackets. At H: 6 × 89 (0.41), 4 × 90 (0.53), 2 × 98 (1.44), 4 × 126 (2.01), 6 × 129 (2.20), 4 × 138 (1.72), 6 × 144 (1.08), 2 × 150 (2.01), 6 × 157 (0.90), 6 × 163 (1.82), 4 × 168 (1.63), 2 × 173 (1.22), 6 × 175 (1.44), 6 × 187 (0.70), 2 × 204 (2.07), 2 × 227 (1.97), 6 × 229 (1.01), 6 × 235 (1.73), 4 × 246 (2.01), 6 × 257 (1.35), 6 × 279 (1.64), 2 × 286 (0.93), 6 × 293 (1.70), 6 × 305 (1.24), 4 × 310 (1.30), 6 × 325 (1.56), 4 × 328 (1.29), 6 × 333 (1.25), 2 × 343 (1.36), 6 × 347 (1.64), 6 × 353 (1.18), 2 × 369 (1.67), 4 × 375 (1.35), 6 × 377 (1.44), 6 × 435 (1.24), 6 × 446 (1.05), 4 × 464 (1.04), 6 × 465 (0.89), 6 × 482 (1.15), 2 × 494 (1.09), 6 × 504 (1.04), 4 × 552 (1.72), 4 × 568 (1.66), 6 × 588 (1.55), 6 × 592 (1.57), 6 × 639 (1.33), 2 × 652 (1.36), 6 × 676 (1.22), 6 × 691 (1.24), 2 × 696 (1.22), 6 × 716 (1.18).", "In DFT the crystal is stable at the wavevectors that were calculated, near the volume that zero-point motion gives it, and hasn't been tested elsewhere. It is stable throughout the zone in the learned potentials PET-OMAD, PET-MAD and PET-OMat, on structures that the potentials relaxed and DFT didn't. Left out are defects, melting and other changes of phase, and any anharmonicity beyond the modes' shift with strain."], "on_the_method": {"caveats": ["The wavevectors were chosen by the learned potentials PET-OMAD and PET-MAD, which give 7.8 and 7.1 × 10⁻⁶/K for the mean coefficient, on structures that the potentials relaxed and DFT didn't. In our tests on smaller cells such a set typically missed a denser one's mean coefficient by 1%, and one time in ten by 4%.", "For the middle third (325 cm⁻¹, 74% on O) those are 1.44 and 2.8, and for the highest (571 cm⁻¹, 91% on O) 1.25 and 1.7. In our test, a finer set of wavevectors typically moved such a parameter by under 0.1, but by up to 0.4, and a frequency by up to 6%."]}}, "run_times": {"this_calculation": ["PBEsol single point, 13 runs (80 atoms, 3×3×3 k-mesh): 23 to 30 s each on 4 vCPUs (AMD EPYC), summing to 5.8 min.", "PBEsol single point, 13 runs: from 21 s (80 atoms, 4×4×4 k-mesh) to 2.6 min (160 atoms, 8 k-points) on 16 vCPUs (AMD EPYC), summing to 23 min.", "PBEsol relaxation (80 atoms, 3×3×3 k-mesh, 6 steps): 49 s on 16 vCPUs (AMD EPYC).", "The learned potential PET-OMAD, relaxation, and quasi-harmonic phonons in supercells (80-atom unit cell): 2.9 min on 16 vCPUs (AMD EPYC).", "The learned potential PET-MAD, relaxation, and quasi-harmonic phonons in supercells (80-atom unit cell): 3.3 min on 16 vCPUs (AMD EPYC).", "The learned potential PET-OMat, relaxation, and quasi-harmonic phonons in supercells (80-atom unit cell): 3.3 min on 16 vCPUs (AMD EPYC).", "Together these used 9.2 vCPU-hours."]}}